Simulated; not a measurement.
{"formula": "EuFe4Sb12", "space_group": "Im-3", "property": "electric field gradients and quadrupole couplings", "method": {"name": "r²SCAN", "program": "dft", "known_error": "In our tests on 74 crystals, none a known magnet or with a U, 83 quadrupole couplings lay typically 10% from the measured ones, but small ones can be far off, and in four salts with nearly degenerate d orbitals Fe's Mössbauer splittings were mostly 1.6 to 3 times too large."}, "notes": ["The gradients are for atoms at rest. Vzz is the tensor's principal value of largest size. A coupling is the size of eQVzz/h, for the isotope's tabulated quadrupole moment Q (Stone, IAEA, INDC(NDS)-0833, 2021).", "Spin–orbit coupling is left out, which can move the gradients at and beside Eu and Sb. In our tests it moved some heavy elements' by next to nothing, and Bi's in Bi₂Se₃ by over half.", "The gradients are those of the magnetic state, whose order, uneven filling of the orbitals or slight distortion can give a site a gradient or an asymmetry that the structure's symmetry forbids. Where it makes a site's atoms differ, the largest is given. An NQR line leaves out the hyperfine field of that order, which would split it.", "The remaining notes are on the crystal's structure and ground state.", "r²SCAN puts Eu's filled 4f levels too high, which narrows the gap of a compound of divalent Eu or closes it, and its volume can be 5% too small. r²SCAN puts the magnetic metals Cr, Fe and Co too low in energy beside many of their compounds, so one that has been made can seem unstable, most of all where that element is among its competing phases.", "r²SCAN can give a metal moments that are too large, or that the real one lacks, and can choose the wrong order."], "caution": "Some of these results are doubtful; see the notes after them.", "structure": {"cell": {"a": 9.2}, "sites": [["Eu", "2a", 0, 0, 0], ["Fe", "8c", 0.25, 0.25, 0.25], ["Sb", "24g", 0, 0.1604, 0.3368]], "relaxed_in": "r²SCAN", "starting_structure": "a calculated one from the Open Quantum Materials Database"}, "values": {"sites": {"Eu": {"Vzz_1e21_V_per_m2": 0.0}, "Fe": {"Vzz_1e21_V_per_m2": 4.72, "asymmetry": 0.0}, "Sb": {"Vzz_1e21_V_per_m2": -17.6, "asymmetry": 0.4, "Vzz_axis": "along ⟨100⟩", "isotope": "121Sb", "quadrupole_coupling_size_MHz": 231, "highest_NQR_line_MHz": 67.3}}}, "ground_state": {"method": "r²SCAN", "program": "dft", "energy_above_hull_meV_per_atom": 40, "magnetic_order": "antiferromagnetic", "kind_of_order_is_decided_in_this_method": false}, "notes_on_the_results": {"notes": ["By Löwdin's projections, Sb's p orbital along the axis of Vzz holds 1.22 electrons, and the two across it 1.06 each on average. These counts move charge from anions to cations, so they compare only between sites with like neighbours, and to about 0.03 electron. In our tests an imbalance of under 0.2 electron followed the gradient poorly.", "At Fe, a coarser mesh of k-points may change the gradient by up to a quarter, or by 0.04 × 10²¹ V/m² where it is small.", "The remaining notes are on the crystal's structure and ground state.", "The magnetic order is undecided, since the lowest states are too close to rank with confidence."]}, "run_times": {"this_property": ["r²SCAN single point with electric field gradients, 2 runs (34 atoms, spin-polarised): 1.9 min (128 k-points) and 2.0 min (5×5×5 k-mesh) on 16 vCPUs (AMD EPYC).", "r²SCAN single point (34 atoms, 128 k-points, spin-polarised): 2.2 min on 16 vCPUs (AMD EPYC).", "Together these used 98 vCPU-minutes."]}}